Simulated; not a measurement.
{"material": "amorphous Hf₅₉La₄₁ oxynitride with 29% N", "nominal_atomic_percent": {"Hf": 22.98, "La": 15.97, "N": 17.71, "O": 43.35}, "how_its_cells_were_made": "The learned potential PET-MAD-S 1.6 cooled 6 melts of about 101 atoms (starting temperature 4400 to 4500 K) at 97 to 99 K/ps, with its pressure corrected to DFT's, to 45% of their starting temperature, and then to 300 K in a few ps. VASP, in r²SCAN+rVV10 without spin, then relaxed each glass's atoms and volume at 0 K. Springs kept the hot anions from pairing. So fast a quench leaves more disorder than a real glass has, and the composition may really crystallise or unmix.", "cell": "Number 5 of 6. One cell's values scatter about the glass's.", "atoms_in_the_cell": {"Hf": 24, "La": 16, "N": 18, "O": 45}, "structure": {"method": "A learned potential's quench, last relaxed in r²SCAN+rVV10 by our DFT code.", "cubic_cell_side_angstrom": 11.454, "positions_angstrom": {"Hf": [[8.73, 2.92, 10.42], [1.65, 2.89, 6.07], [11.31, 9.08, 3.63], [6.34, 8.2, 3.78], [0.46, 6.13, 6.25], [3.68, 7.89, 10.2], [6.13, 7.64, 0.9], [3.81, 6.49, 7.28], [6.44, 1.67, 0.97], [2.27, 4.32, 8.98], [0.96, 9.57, 10.99], [3.95, 4.8, 0.27], [11.19, 6.15, 9.49], [9.45, 6.41, 4.09], [10.71, 0.39, 5.5], [5.67, 3.05, 9.12], [6.85, 6.32, 6.33], [5.52, 9.17, 6.65], [8.46, 0.28, 7.85], [4.97, 3.77, 6.14], [4.78, 0.75, 7.09], [2.49, 0.15, 5.1], [11.37, 1.02, 8.59], [0.25, 3.62, 11.36]], "La": [[3.83, 10.08, 1.77], [11.4, 0.65, 1.52], [6.67, 4.17, 3.07], [1.63, 9.35, 7.27], [8.87, 3.6, 6.88], [3.21, 6.48, 3.98], [5.98, 10.88, 10.06], [8.99, 5.67, 0.94], [10.98, 3.46, 3.68], [7.12, 6.45, 9.33], [8.91, 9.64, 0.26], [0.93, 6.7, 1.3], [9.32, 8.63, 6.8], [7.86, 0.0, 3.68], [2.77, 1.17, 10.68], [3.53, 2.45, 2.84]], "N": [[5.53, 5.3, 7.57], [1.24, 5.29, 10.61], [9.94, 4.72, 10.34], [7.11, 8.14, 7.49], [10.26, 10.92, 7.38], [5.03, 6.39, 11.1], [9.4, 1.9, 8.66], [0.24, 11.24, 10.15], [4.77, 0.57, 0.53], [1.26, 0.92, 6.9], [7.84, 7.58, 11.3], [3.07, 4.26, 7.05], [2.21, 7.18, 6.19], [6.05, 2.4, 7.22], [5.17, 7.37, 5.48], [3.73, 10.51, 6.36], [0.83, 10.48, 4.75], [3.84, 3.55, 10.07]], "O": [[10.93, 2.54, 5.93], [3.7, 1.97, 5.73], [6.36, 10.98, 7.52], [8.21, 10.59, 9.62], [11.22, 4.63, 1.57], [10.23, 5.1, 5.38], [6.92, 6.48, 2.43], [2.94, 6.33, 9.07], [7.96, 7.41, 4.84], [10.2, 1.16, 3.52], [7.88, 0.26, 1.13], [1.58, 2.03, 4.21], [3.52, 0.2, 3.4], [1.51, 7.97, 3.18], [1.59, 2.42, 0.99], [4.49, 4.23, 4.18], [7.78, 3.46, 0.77], [6.98, 4.46, 5.4], [10.29, 2.16, 0.08], [2.82, 5.27, 1.86], [8.57, 0.97, 5.88], [7.37, 4.09, 9.33], [1.94, 10.9, 0.77], [4.41, 8.28, 8.25], [6.36, 1.81, 3.01], [4.68, 7.96, 2.64], [6.82, 1.78, 10.29], [6.41, 9.87, 4.87], [2.48, 8.21, 0.32], [8.57, 5.91, 7.4], [2.3, 9.35, 9.5], [0.42, 4.92, 7.9], [11.16, 7.83, 10.78], [10.18, 7.28, 2.47], [11.22, 7.5, 7.81], [11.03, 9.78, 1.62], [7.03, 9.25, 2.15], [5.06, 9.09, 11.22], [10.86, 7.6, 5.09], [1.06, 2.65, 9.5], [4.42, 0.98, 8.99], [9.64, 10.03, 4.56], [8.98, 4.71, 3.14], [1.27, 4.68, 4.93], [5.08, 3.53, 1.26]]}}, "density": {"method": "The volume that VASP's r²SCAN+rVV10 gave after the learned potential's quench.", "known_error": "It was 4% from the measured density (root mean square) in 45 oxide glasses and dense films.", "g_per_cm3": 8.26}, "thermal_conductivity": {"method": "Calculated by the harmonic theory of Allen and Feldman, in r²SCAN+rVV10 without spin, by our plane-wave PAW DFT code. That relaxed the cell's atoms again at its volume, to 0.003 eV/Å, and found its force constants by perturbation theory, at 500 eV and Γ. They were interpolated to 4×4×4 wavevectors, with the long-ranged forces of the Born charges. A mode's diffusivity sums its couplings to the others by the heat flux, and we gave that sum's delta function a Gaussian's standard deviation of 0.94 meV, which is four spacings of the lower half of the modes. The modes have Bose–Einstein statistics, and the structure is frozen at every temperature. Anharmonicity, the long free paths of sound waves, any electrons' heat and a film's interfaces are left out.", "known_error": "It usually reads low, and it failed its check on films. For about 55 bulk oxide glasses at room temperature, it gave a median 0.8 of the measured value, and 0.65 to 1.1 for eight in ten. About a quarter of those were measured as diffusivities, which we multiplied by our own heat capacities. For 19 oxide and nitride films the median was 0.8 too, but that range was 0.5 to 1.6, and it predicted the changes between one laboratory's films no better than assuming none. In–Zn and In–Ga–Zn oxides read 0.45 to 0.75, and no oxide of Hf or Zr could be checked. Other temperatures are nearly unchecked, and the cold values can be much lower still, as Si₃N₄'s was at 100 K.", "at_300_k_w_per_m_k": 0.731, "along_x_y_and_z_at_300_k_w_per_m_k": [0.677, 0.732, 0.784], "by_temperature_w_per_m_k": {"100 K": 0.4, "150 K": 0.529, "200 K": 0.622, "250 K": 0.687, "300 K": 0.731, "400 K": 0.785, "500 K": 0.814, "600 K": 0.831}}, "dielectric_response": {"method": "Perturbation theory in r²SCAN+rVV10 by our DFT code, on a shifted 2×2×2 mesh, with the ions' part from the harmonic modes at Γ. One soft mode can dominate that part in a cell.", "known_error": "These weren't themselves checked against measurements. In 356 oxide cells both constants were a median 2% above those of a method in VASP, whose static constant erred by about 25% against measured oxides. That one was 1.6 to 1.8 times too high for five of nine films with much La or Zr, and only 0.4 to 0.6 of the four highest measured constants, those of Nb₂O₅, SrTa₂O₆, LaLuO₃ and a bismuth borate.", "electronic_dielectric_constant": 5.14, "static_dielectric_constant": 25.1, "mean_born_charges_e": {"Hf": 4.64, "La": 4.27, "N": -3.24, "O": -2.7}}, "run_times": ["r²SCAN+rVV10 relaxation, perturbation theory with a field and Allen–Feldman sums in our DFT code (103 atoms): 1,066 s on 16 vCPUs (AMD EPYC)."]}